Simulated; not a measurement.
{"formula": "CsTl2Mn3Cl9", "space_group": "R-3m", "property": "altermagnetism and spin splitting", "method": {"name": "r²SCAN+U+rVV10 (U = 1.7 eV on Mn)", "program": "dft", "known_error": "Its classing of a given order agreed with a second analysis for all 137 antiferromagnets in our tests, so it is as sure as the calculated order and structure."}, "notes": ["In the calculated order, spins are opposed in all of the Mn1–Mn2 pairs at 3.07 Å. An element's sites are numbered as they come in the structure. The real crystal's pattern can be another.", "The values leave out spin–orbit coupling.", "The remaining notes are on the crystal's structure and ground state.", "In our tests on five chlorides and bromides, the gap in r²SCAN with a U was up to 1.5 eV too narrow.", "With spin–orbit coupling a gap in r²SCAN+U+rVV10 is usually too narrow, so it needn't be nearer the real one than the gap without.", "r²SCAN+U+rVV10 can choose the wrong magnetic order, or give one to a crystal that really has none."], "caution": "The crystal's structure or ground state is in some doubt; see the notes after the results.", "structure": {"cell": {"a": 7.066, "c": 26.971}, "sites": [["Cs", "3a", 0, 0, 0], ["Tl", "6c", 0, 0, 0.2206], ["Mn", "3b", 0, 0, 0.5], ["Mn", "6c", 0, 0, 0.386], ["Cl", "9e", 0.5, 0, 0], ["Cl", "18h", 0.1642, 0.8358, 0.5561]], "relaxed_in": "r²SCAN+U+rVV10 (U = 1.7 eV on Mn)", "starting_structure": "a calculated one, made by putting other elements into a structure from the Materials Project or the Crystallography Open Database and relaxing it with the learned potential PET-OMat"}, "values": {"is_altermagnet": false, "largest_spin_moment_within_a_sphere_μB": 4.45}, "ground_state": {"method": "r²SCAN+U+rVV10", "program": "dft", "energy_above_hull_meV_per_atom": 20, "magnetic_order": "antiferromagnetic"}, "notes_on_the_results": {"notes": ["It isn't an altermagnet, since a translation takes one spin's atoms to the other's, which makes the two spins' bands the same at every k-point. None of the orders that were searched is one.", "The remaining notes are on the crystal's structure and ground state.", "The ground state's band edges weren't searched for again with spin–orbit coupling, so its gap with that may be too wide."]}}